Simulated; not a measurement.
{"formula": "LaAgGa3", "space_group": "I-4m2", "property": "relaxed structure and formation energy", "method": {"name": "r²SCAN", "program": "dft", "known_error": "On alloys and other crystals with few anions or none in our tests, it missed measured formation enthalpies by 0.05 eV per atom and volumes by 1.5% on average. Its competing phases and elements may have used one too. Put on one zero, their energies agreed within 0.13 meV per atom in nine of ten, but about one magnetic run in fifty ended in another state."}, "notes": ["A learned potential took the relaxation's first steps, and DFT finished it. No distortion of lower symmetry was looked for, except any that an order of spins or orbitals brings, so the crystal may be unstable against one.", "The hull is built from a list of measured and predicted phases of these elements, in the same method. Most of those were relaxed by a learned potential and then loosely by DFT, which in a few left the potential's cell as it was.", "In our tests the cohesive energies of 22 transition metals missed by 0.4 eV per atom on average, and a compound carries its elements' errors in proportion.", "The states at the Fermi level are averaged over about 0.1 eV.", "A label such as Ga1 counts that element's sites, in the structure's order.", "The formation energy is relative to double hcp La, fcc Ag and α-Ga."], "caution": "Some of these results are doubtful; see the notes after them.", "values": {"formation_energy_eV_per_atom": -0.572, "energy_above_hull_meV_per_atom": 0, "cohesive_energy_eV_per_atom": 3.64, "band_gap_eV": 0.0, "states_at_fermi_level_per_eV_per_atom": 0.27, "unenhanced_sommerfeld_coefficient_mJ_per_K2_per_mol_of_atoms": 0.64, "density_g_per_cm3": 7.41, "volume_Å3_per_atom": 20.43, "magnetic_order": "none", "dimensions_of_bonding": 3, "is_polar": false, "nearest_neighbours_Å": {"Ga–Ga": 2.48, "Ag–Ga": 2.62, "La–Ga": 3.31}, "neighbours": {"La": "12 Ga (8 at 3.31 and 4 at 3.47 Å) and 4 Ag at 3.47 Å", "Ag": "8 Ga (4 at 2.62 and 4 at 3.07 Å) and 4 La at 3.47 Å [distorted cuboctahedron]", "Ga1": "4 Ga at 2.62 Å, 4 Ag at 3.07 Å and 4 La at 3.47 Å [distorted cuboctahedron]", "Ga2": "3 Ga (1 at 2.48 and 2 at 2.62 Å), 2 Ag at 2.62 Å and 4 La at 3.31 Å"}, "lowest_mixture_of_other_formulas": [{"formula": "La3Ga8", "space_group": "Immm", "share_of_atoms": 0.44, "formation_energy_eV_per_atom": -0.727, "structure_is_from": "Alexandria"}, {"formula": "La2AgGa7", "space_group": "P-4m2", "share_of_atoms": 0.4, "formation_energy_eV_per_atom": -0.569, "structure_is_from": "OQMD"}, {"formula": "Ag", "share_of_atoms": 0.16}], "energy_above_that_mixture_meV_per_atom": -24}, "structure": {"cell": {"a": 4.338, "c": 10.858}, "sites": [["La", "2a", 0, 0, 0], ["Ag", "2c", 0, 0.5, 0.25], ["Ga", "2d", 0, 0.5, 0.75], ["Ga", "4e", 0, 0, 0.3856]], "relaxed_in": "r²SCAN", "before_relaxation": {"source": "a guess, made by putting other elements into another crystal's structure, and relaxing or resizing it with learned potentials", "space_group": "I-4m2", "cell": {"a": 4.33, "c": 10.798}, "sites": [["La", "2a", 0, 0, 0], ["Ag", "2c", 0, 0.5, 0.25], ["Ga", "2d", 0, 0.5, 0.75], ["Ga", "4e", 0, 0, 0.3853]]}}, "notes_on_the_results": {"notes": ["Learned potentials relaxed some other structures of this formula and put them higher, and DFT didn't calculate them, so one may still be lower. The nearest is in space group I4mm, and is estimated to lie about 25 meV per atom higher.", "The relaxed crystal is itself among the listed phases, one built by analogy with a form of SmAgGa₃.", "No lower state came from starting with parallel spins."]}, "run_times": {"relaxation_and_ground_state": ["The learned potential PET-MAD, first guess at the structure, which DFT may not use (5 atoms): 14 s on 4 vCPUs (AMD EPYC).", "r²SCAN single point, 5 runs (5 atoms): from 7 s (400 k-points, light settings) to 15 s (400 k-points, spin-polarised, light settings) on 4 vCPUs (AMD EPYC), summing to 59 s.", "r²SCAN relaxation, 2 runs (5 atoms): 18 s (400 k-points, 5 steps) and 20 s (864 k-points, 4 steps) on 4 vCPUs (AMD EPYC).", "r²SCAN single point with band energies (5 atoms, 512 k-points, bands at 184 k-points): 23 s on 4 vCPUs (AMD EPYC).", "Together these used 8.9 vCPU-minutes."]}}